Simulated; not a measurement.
{"formula": "Mg5MnSb4", "space_group": "P3m1", "property": "piezoelectric response", "method": {"name": "r²SCAN+rVV10, from the Berry phases and stresses of strained cells, the Born charges and the vibrations at Γ, at 0 K, with those charges from Berry phases, and with the electronic permittivity in PBEsol+U (U = 3.9 eV on Mn), in its magnetic order and averaged over that order's domains", "program": "dft", "known_error": "In our tests of r²SCAN on three crystals like wurtzite, d₃₃ was 2 to 20% from the measured one, and a soft crystal's coefficients, or those whose electrons' and atoms' parts largely cancel, can be much further off; none of those tests was on a magnet."}, "notes": ["The coefficients are the independent ones of one structural domain, in Voigt's notation, with x along a and y in the plane of a and b. e is for a held strain, and d for a free crystal. Both change sign in the inverted crystal.", "The values leave out spin–orbit coupling.", "The remaining notes are on the crystal's structure and ground state.", "A non-collinear magnetic order, of which none was calculated, may be lower.", "Without a U, the gap in r²SCAN+rVV10 of a compound with moments on an open d shell can be several times too narrow.", "With spin–orbit coupling a gap in r²SCAN+rVV10 is usually too narrow, so it needn't be nearer the real one than the gap without.", "r²SCAN+rVV10 can choose the wrong magnetic order, or give one to a crystal that really has none."], "caution": "Some of these results are doubtful; see the notes after them.", "values": {"largest_longitudinal_e_C_per_m2": 0.15, "largest_longitudinal_d_pC_per_N": 4.1, "largest_shear_d_pC_per_N": 7.4, "size_of_hydrostatic_d_pC_per_N": 0.5, "largest_longitudinal_g_mV_m_per_N": 17.6, "largest_thickness_coupling_k2_percent": 0.1, "largest_shear_thickness_coupling_k2_percent": 0.3, "largest_clamped_film_e31f_C_per_m2": 0.18, "largest_harvesting_figure_GPa": 0.14, "e_C_per_m2": {"e15": 0.05, "e22": -0.11, "e31": 0.12, "e33": -0.14}, "d_pC_per_N": {"d15": 4.3, "d22": -3.0, "d31": 1.4, "d33": -2.4}, "elastic_constants_GPa": {"C11": 83.2, "C12": 41.3, "C13": 24.6, "C33": 89.6, "C44": 17.9, "C14": -4.5}}, "structure": {"cell": {"a": 4.518, "c": 14.376}, "sites": [["Mg", "1a", 0, 0, 0], ["Mg", "1a", 0, 0, 0.4973], ["Mg", "1b", "1/3", "2/3", 0.1856], ["Mg", "1b", "1/3", "2/3", 0.6814], ["Mg", "1c", "2/3", "1/3", 0.8667], ["Mn", "1c", "2/3", "1/3", 0.3681], ["Sb", "1a", 0, 0, 0.2998], ["Sb", "1a", 0, 0, 0.796], ["Sb", "1c", "2/3", "1/3", 0.0708], ["Sb", "1c", "2/3", "1/3", 0.5664]], "relaxed_in": "r²SCAN+rVV10", "starting_structure": "a calculated one from the Alexandria database"}, "ground_state": {"method": "r²SCAN+rVV10", "program": "dft", "energy_above_hull_meV_per_atom": 27, "magnetic_order": "antiferromagnetic"}, "notes_on_the_results": {"notes": ["Those differ slightly, which adds to the error of any difference between the runs, and can by itself fail a check.", "Perturbation theory here doesn't take r²SCAN with spin, so the electronic permittivity, on which k² and g rest in part, is PBEsol+U's. HSE06 gave no electronic permittivity. The response to a field didn't converge with the k-points of our usual mesh, and no finer one was run. So PBEsol stood in for HSE06, with a U of 3.9 eV on Mn. In our tests PBEsol+U's value was 8 to 34% above HSE06's in seven magnets, and 81% in one with a narrow gap, so it doesn't compare well with another crystal's in HSE06.", "The longitudinal e is largest in size along (x, y, z) = (0.00, −0.94, 0.33), at +0.15 C/m². Of that, +0.07 comes from the electrons with the atoms held, and +0.08 from the atoms' shifts, to which the vibration at 245 cm⁻¹ (87% Mg and 13% Sb, by kinetic energy) gives +0.18.", "A plate's most nearly longitudinal thickness vibration has a coupling k² of up to 0.1%, with the plate's normal along (x, y, z) = (0.00, −0.92, 0.40). Along it, the static permittivity with the cell held is 26.6, and the stiffness against stretching is 72 GPa. A shear thickness vibration's k² is up to 0.3%, with the normal along a. Its motion is along (x, y, z) = (0.00, 0.58, 0.81), with an e of 0.10 C/m² in size and a stiffness at zero field of 14.7 GPa. The static permittivity along that normal is 26.1.", "In a film that its substrate holds in the plane, the transverse coefficient e₃₁,f, which is the charge on its faces for a stretch in the plane, is up to 0.18 C/m² in size, with the film's normal along (x, y, z) = (0.00, 1.00, 0.07). With that normal, e₃₁,f is +0.18 C/m² for a stretch along (x, y, z) = (1.00, 0.00, 0.00), against +0.01 for one across that. Of the +0.18, +0.08 comes from the electrons with the atoms held, and +0.10 from the atoms' shifts, to which the vibration at 245 cm⁻¹ (87% Mg and 13% Sb, by kinetic energy) gives +0.26. The harvesting figure e₃₁,f²/ε is up to 0.14 GPa, with the normal along (x, y, z) = (0.00, 1.00, 0.06), where the film's relative permittivity is 26.2.", "In size, the largest longitudinal d is 4.1 pC/N, along (x, y, z) = (0.00, −0.94, 0.34). The largest voltage coefficient g of a plate with electrodes on its faces, which is d over the free crystal's permittivity, both along its normal, is 17.6 mV m/N, along (x, y, z) = (0.00, −0.94, 0.33). The largest shear coefficient of any cut is 7.4 pC/N in size, with the field along a, and the shear in a plane that contains the field. The hydrostatic coefficient, which is the polarisation that an equal pressure on all sides gives, is 0.5 pC/N in size. For a field along the polar axis, in whichever sense gives the larger result, the least of the three principal strain coefficients is −2.0 pC/N.", "For comparison, the crystal was relaxed again and calculated wholly in PBEsol, with a U of 3.9 eV on Mn, without dispersion forces. Its volume there is 0.2% larger. Its gap on the k-mesh is then 0.36 eV. That gives a largest longitudinal e of 0.12 C/m² and d of 2.1 pC/N. That relaxation, and any run in PBEsol with phonons or Berry phases, count in this record's times, but not in its values.", "The remaining notes are on the crystal's structure and ground state.", "In its magnetic order, a distortion shifts atoms by up to 0.02 Å, which is averaged out in the structure that is given."]}, "run_times": {"this_property": ["r²SCAN+rVV10 finite-difference Γ-point phonons with their ground state (20 atoms, 48 k-points, spin-polarised): 17 min on 16 vCPUs (Intel Xeon).", "r²SCAN+rVV10 single point with Berry-phase polarisation, 46 runs (20 atoms, spin-polarised): from 61 s to 7.6 min (both of those: 320 k-points) on 16 vCPUs, summing to 2.3 h.", "r²SCAN+rVV10 single point with Berry-phase polarisation, 4 runs (20 atoms, 600 k-points, spin-polarised): 1.7 to 1.9 min each on 32 vCPUs (AMD EPYC), summing to 7.2 min.", "HSE06 single point (20 atoms, 15 k-points, spin-polarised): 82 s on 16 vCPUs (Intel Xeon).", "HSE06 DFPT permittivity and Born charges with their ground state (20 atoms, 15 k-points, spin-polarised): 43 min on 32 vCPUs (Intel Xeon).", "PBEsol+U single point, 6 runs (20 atoms, spin-polarised): from 22 s (15 k-points, light settings) to 40 s (25 k-points) on 4 vCPUs (Intel Xeon), summing to 2.9 min.", "PBEsol+U single point, 3 runs (20 atoms, spin-polarised): from 18 s to 54 s (both of those: 80 k-points) on 16 vCPUs (Intel Xeon), summing to 2.1 min.", "PBEsol+U search for the lowest filling of the orbitals, 3 runs (20 atoms, 10 k-points, spin-polarised, light settings): 30 to 36 s each on 4 vCPUs (Intel Xeon), summing to 97 s.", "PBEsol+U single point with band energies, 8 runs (20 atoms, 80 k-points, spin-polarised): from 12 s (bands at 10 k-points) to 81 s (bands at 86 k-points) on 16 vCPUs, summing to 5.4 min.", "PBEsol+U DFPT permittivity and Born charges with their ground state (20 atoms, 80 k-points, spin-polarised): 27 min on 32 vCPUs (Intel Xeon).", "PBEsol+U DFPT permittivity and Born charges with their ground state (20 atoms, 360 k-points, further k-points of its own for the field's response, spin-polarised): 35 min on 16 vCPUs (Intel Xeon).", "PBEsol+U relaxation (20 atoms, 49 k-points, spin-polarised, 4 steps): 34 s on 16 vCPUs (Intel Xeon).", "PBEsol+U DFPT Γ-point phonons, permittivity and Born charges with their ground state (20 atoms, 80 k-points, further k-points of its own for the field's response, spin-polarised): 6.2 min on 16 vCPUs (AMD EPYC).", "PBEsol+U single point with Berry-phase polarisation, 5 runs (20 atoms, 600 k-points, spin-polarised): 85 s to 1.7 min each on 16 vCPUs (AMD EPYC), summing to 7.7 min.", "PBEsol+U single point with Berry-phase polarisation, 4 runs (20 atoms, 600 k-points, spin-polarised): 88 s to 1.8 min each on 32 vCPUs (AMD EPYC), summing to 6.4 min.", "Together these used 102 vCPU-hours."]}}